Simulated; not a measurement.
{"formula": "Ag3VCl2F6", "space_group": "C2/m", "property": "relaxed structure and formation energy", "method": {"name": "r²SCAN", "program": "dft", "known_error": "On oxides and halides in our tests, it missed measured formation enthalpies by 0.07 eV per atom and volumes by 1% on average. Its competing phases and elements may have used any of our builds. Put on one zero, their energies agreed within 0.13 meV per atom in nine of ten, but about one magnetic run in fifty ended in another state."}, "notes": ["The hull is built from a list of measured and predicted phases of these elements, in the same method. Most of those were relaxed by a learned potential and then loosely by DFT, which in a few left the potential's cell as it was.", "In our tests the cohesive energies of 22 transition metals missed by 0.4 eV per atom on average, and a compound carries its elements' errors in proportion.", "A label such as Ag1 counts that element's sites, in the structure's order.", "The formation energy is relative to fcc Ag, bcc V, Cl₂ molecules and F₂ molecules.", "Our list of phases has no other structure of this formula, so none was compared.", "r²SCAN puts Cu's and Ag's filled d levels too high, so such a compound's gap is typically 1 to 2 eV too narrow, and can close."], "caution": "Some of these results are doubtful; see the notes after them.", "values": {"formation_energy_eV_per_atom": -1.92, "energy_above_hull_meV_per_atom": 0, "cohesive_energy_eV_per_atom": 3.68, "band_gap_eV": 0.6, "gap_is_direct": true, "least_direct_gap_eV": 0.6, "density_g_per_cm3": 4.63, "volume_Å3_per_atom": 16.7, "magnetic_order": "none", "dimensions_of_bonding": 3, "is_polar": false, "nearest_neighbours_Å": {"V–F": 1.79, "Ag–Cl": 2.46}, "neighbours": {"Ag1": "2 Cl at 2.53 Å and 4 F at 2.55 Å", "Ag2": "2 Cl at 2.46 Å (180° apart) and 4 F (2 at 2.71 and 2 at 2.72 Å)", "V": "6 F (2 at 1.79 and 4 at 1.80 Å) [VF₆ octahedron]", "Cl": "3 Ag (2 at 2.46 and 1 at 2.53 Å)", "F1": "1 V at 1.79 Å and 2 Ag at 2.71 Å", "F2": "1 V at 1.80 Å and 2 Ag at 2.55 and 2.72 Å"}, "shortest_distances_of_other_pairs_Å": {"Ag–Ag": 3.32, "Ag–V": 3.69}, "lowest_mixture_of_other_formulas": [{"formula": "AgVF6", "space_group": "R-3", "share_of_atoms": 0.667, "formation_energy_eV_per_atom": -2.557, "structure_is_from": "Alexandria"}, {"formula": "AgCl", "space_group": "Fm-3m", "share_of_atoms": 0.333, "formation_energy_eV_per_atom": -0.642, "structure_is_from": "the Materials Project"}], "energy_above_that_mixture_meV_per_atom": -1}, "structure": {"cell": {"a": 13.177, "b": 6.646, "c": 4.578, "beta": 90.29}, "sites": [["Ag", "2a", 0, 0, 0], ["Ag", "4f", 0.25, 0.25, 0.5], ["V", "2d", 0, 0.5, 0.5], ["Cl", "4i", 0.1848, 0, 0.1505], ["F", "4i", 0.3911, 0, 0.7316], ["F", "8j", 0.0599, 0.3072, 0.7154]], "relaxed_in": "r²SCAN", "before_relaxation": {"source": "a calculated one from the Alexandria database", "space_group": "C2/m", "cell": {"a": 13.541, "b": 6.888, "c": 4.855, "beta": 94.77}, "sites": [["Ag", "2a", 0, 0, 0], ["Ag", "4f", 0.25, 0.25, 0.5], ["V", "2d", 0, 0.5, 0.5], ["Cl", "4i", 0.1808, 0, 0.178], ["F", "4i", 0.394, 0, 0.7095], ["F", "8j", 0.061, 0.3106, 0.7162]]}}, "notes_on_the_results": {"notes": ["DFT reaches this structure both by itself and after a learned potential has taken the relaxation's first steps. No distortion of lower symmetry was looked for, except any that an order of spins or orbitals brings, so the crystal may be unstable against one.", "With a gap as narrow as this crystal's, r²SCAN can put the wrong valley lowest, as it does in Ge.", "Through its 2 Cl and 4 F, Ag1 shares corners with 8 Ag (Ag–Cl/F–Ag 111 to 121°) and 4 V. Through its 2 Cl and 4 F, Ag2 shares edges with 2 Ag and 2 V, and corners with 4 Ag (Ag–Cl/F–Ag 111 to 121°). Through its 6 F, V shares edges with 4 Ag, and corners with 4 Ag.", "No lower state came from starting with parallel or opposed spins.", "The band gap is direct, at the zone-boundary point k = (1, 0, −0.5). Here k is in the reciprocal axes of the conventional cell."]}, "run_times": {"relaxation_and_ground_state": ["The learned potential PET-OMat, first guess at the structure, which DFT may not use (12 atoms): 8 s on 4 vCPUs (AMD EPYC).", "r²SCAN single point, 6 runs (12 atoms): from 9 s (72 k-points, light settings) to 33 s (48 k-points, spin-polarised) on 4 vCPUs (Intel Xeon), summing to 1.9 min.", "r²SCAN single point (12 atoms, 72 k-points, spin-polarised, light settings): 8 s on 16 vCPUs (Intel Xeon).", "r²SCAN relaxation, 3 runs (12 atoms): from 13 s (120 k-points, 2 steps) to 14 s (90 k-points, 9 steps) on 16 vCPUs (Intel Xeon), summing to 40 s.", "r²SCAN relaxation, 2 runs (12 atoms, 48 k-points): 9 s (2 steps) and 25 s (7 steps) on 4 vCPUs (Intel Xeon).", "r²SCAN single point with band energies (12 atoms, 120 k-points, bands at 150 k-points): 21 s on 16 vCPUs (AMD EPYC).", "r²SCAN single point with band energies (12 atoms, 120 k-points, bands at 26 k-points): 24 s on 4 vCPUs (Intel Xeon).", "Together these used 30 vCPU-minutes."]}}